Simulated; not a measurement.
{"formula": "EuHgSn", "space_group": "P6_3mc", "property": "Raman spectrum", "method": {"name": "harmonic modes at Γ, from force constants by displacements in r²SCAN", "program": "The DFT code, with our own scripts for the modes and their symmetries", "known_error": "In our tests on 8 metals, half of 23 measured Raman lines were met within 2.1%, but three were 13 to 15% off."}, "notes": ["The lines' areas aren't calculated.", "Scattering by magnons is left out.", "The k-points can move a metal's low modes far: in our tests a denser mesh raised one by half in one metal, and made a large imaginary one real in another.", "The values leave out spin–orbit coupling.", "The remaining notes are on the crystal's structure and ground state.", "r²SCAN puts Eu's filled 4f levels too high, which narrows the gap of a compound of divalent Eu or closes it, and its volume can be 5% too small.", "r²SCAN can choose the wrong magnetic order in a metal."], "caution": "Some of these results are doubtful; see the notes after them.", "values": {"lines_allowed_by_symmetry": 7, "strongest_line_cm-1": null, "strongest_line_percent_of_area": null, "strongest_line_efficiency_1e-9_per_cm_per_sr": null, "total_efficiency_1e-9_per_cm_per_sr": null, "lines": [{"frequency_cm-1": 56, "symmetry": "E2", "kinetic_energy_and_motion": "Hg 73%"}, {"frequency_cm-1": 68, "symmetry": "A1", "kinetic_energy_and_motion": "Hg 54%, Eu 39%"}, {"frequency_cm-1": 80, "symmetry": "E2", "kinetic_energy_and_motion": "Eu 78%, Sn 18%"}, {"frequency_cm-1": 96, "symmetry": "E1", "kinetic_energy_and_motion": "Eu 61%, Hg 39%"}, {"frequency_cm-1": 98, "symmetry": "A1", "kinetic_energy_and_motion": "Sn 69%, Eu 29%"}, {"frequency_cm-1": 131, "symmetry": "E1", "kinetic_energy_and_motion": "Sn 74%, Hg 19%"}, {"frequency_cm-1": 133, "symmetry": "E2", "kinetic_energy_and_motion": "Sn 68%, Hg 24%"}], "optical_modes_by_where_symmetry_allows_them": {"Raman": "3E2", "Raman and infrared": "2A1 + 2E1", "neither Raman nor infrared": "3B1"}}, "structure": {"cell": {"a": 4.919, "c": 7.916}, "sites": [["Eu", "2a", 0, 0, 0], ["Hg", "2b", "1/3", "2/3", 0.1946], ["Sn", "2b", "1/3", "2/3", 0.7841]], "relaxed_in": "r²SCAN", "starting_structure": "a calculated one from the Materials Project"}, "ground_state": {"method": "r²SCAN", "program": "dft", "energy_above_hull_meV_per_atom": 0, "magnetic_order": "ferromagnetic", "kind_of_order_is_decided_in_this_method": false}, "notes_on_the_results": {"notes": ["In r²SCAN the crystal has no gap, so any laser would be in resonance.", "A separate calculation of its harmonic spectrum, by frozen waves, found no imaginary mode at its own wavevectors.", "The remaining notes are on the crystal's structure and ground state.", "Learned potentials relaxed some other structures of this formula and put them higher, and DFT didn't calculate them, so one may still be lower.", "The magnetic order is undecided, since the lowest states are too close to rank with confidence.", "Spin–orbit coupling takes the ground state's density of states at the Fermi level from 0.14 to 0.18 per eV per atom."]}, "run_times": {"this_property": ["r²SCAN finite-difference Γ-point phonons with their ground state (6 atoms, 700 k-points, spin-polarised): 4.5 min on 16 vCPUs (Intel Xeon)."]}}